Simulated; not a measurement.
{"material": "amorphous C₃₁N₂₈Si₂₄H₁₇ at 2.571 g/cm³", "nominal_atomic_percent": {"C": 31.0, "H": 17.0, "N": 28.0, "Si": 24.0}, "how_its_cells_were_made": "Learned potentials (NEPs) cooled 6 melts of about 113 atoms (starting temperature 4000 K) at 8.8 K/ps, at the stated density. Of several coolings of each, the amorphous one of lowest energy was annealed by the learned potential PET-MAD. The amorphous ones were 6 from NEP89. VASP, in r²SCAN+rVV10 without spin, then relaxed each glass's atoms at 0 K. Springs hindered gas molecules from forming while it was hot. The density is an input. So fast a quench leaves far more dangling bonds than a real film has, and the composition may really crystallise or unmix.", "cell": "Number 3 of 6. One cell's values scatter about the glass's.", "atoms_in_the_cell": {"C": 36, "H": 19, "N": 33, "Si": 28}, "structure": {"method": "A learned potential's quench, last relaxed in r²SCAN+rVV10 by our DFT code.", "cubic_cell_side_angstrom": 10.317, "positions_angstrom": {"C": [[2.81, 3.5, 0.18], [8.06, 2.12, 6.88], [8.84, 1.32, 8.84], [9.85, 4.72, 8.61], [7.64, 5.0, 7.74], [2.59, 4.94, 0.15], [8.98, 5.04, 7.55], [3.71, 1.44, 0.44], [0.14, 7.08, 2.19], [1.0, 8.52, 4.02], [0.23, 8.31, 2.83], [1.97, 1.31, 3.0], [9.31, 4.42, 9.83], [7.61, 3.37, 0.72], [1.71, 5.33, 9.39], [1.01, 4.39, 8.42], [6.92, 4.71, 8.99], [1.19, 2.95, 8.78], [9.56, 9.35, 2.36], [6.75, 7.84, 6.47], [6.33, 2.61, 0.6], [7.18, 6.74, 0.31], [2.93, 1.32, 3.94], [9.42, 0.59, 9.96], [2.02, 2.56, 9.79], [6.36, 6.08, 9.54], [7.37, 4.95, 5.25], [3.91, 2.8, 0.66], [6.42, 6.48, 7.01], [5.15, 3.38, 1.11], [8.97, 1.18, 7.49], [6.84, 8.21, 7.97], [6.65, 5.1, 6.6], [9.28, 0.34, 2.71], [6.44, 6.96, 8.36], [7.92, 4.18, 9.99]], "H": [[1.36, 9.53, 4.16], [6.71, 7.68, 0.61], [7.19, 9.11, 8.46], [8.85, 8.87, 1.67], [9.7, 6.93, 1.43], [1.46, 6.38, 9.27], [3.98, 1.25, 3.68], [2.25, 1.27, 1.96], [9.75, 1.33, 0.39], [2.14, 9.54, 2.02], [6.15, 2.49, 9.84], [8.58, 0.09, 0.14], [0.71, 2.21, 8.15], [9.97, 4.06, 0.29], [7.3, 6.11, 1.18], [7.89, 3.02, 7.44], [8.11, 2.04, 9.18], [10.19, 9.22, 9.08], [8.18, 6.97, 10.23]], "N": [[2.43, 9.07, 8.8], [2.44, 9.23, 1.1], [8.48, 9.78, 5.52], [1.72, 6.41, 6.5], [5.19, 9.13, 1.63], [4.81, 8.3, 4.29], [5.58, 0.01, 6.28], [3.98, 5.85, 5.22], [0.87, 5.89, 2.58], [6.48, 1.18, 1.11], [5.11, 3.37, 4.33], [0.51, 1.35, 5.29], [4.12, 5.37, 8.02], [2.5, 1.27, 10.09], [4.08, 7.48, 10.03], [0.16, 10.02, 9.64], [2.52, 3.49, 5.83], [7.37, 7.75, 3.67], [9.42, 7.07, 5.54], [2.97, 0.71, 6.87], [10.12, 3.1, 2.8], [3.84, 8.19, 7.0], [8.61, 5.14, 2.94], [6.54, 0.09, 3.71], [7.44, 2.6, 3.26], [5.7, 5.75, 2.99], [5.07, 2.49, 7.71], [0.73, 9.16, 6.62], [0.14, 4.6, 5.15], [3.41, 6.97, 2.38], [3.25, 4.43, 3.04], [7.39, 1.99, 5.75], [4.96, 10.13, 9.05]], "Si": [[8.48, 3.53, 2.32], [5.39, 4.09, 7.77], [6.01, 8.88, 3.19], [9.93, 0.15, 6.2], [6.99, 0.35, 5.34], [4.09, 8.64, 8.8], [2.28, 9.5, 7.2], [2.47, 5.58, 2.03], [0.74, 7.68, 5.59], [10.26, 4.71, 3.43], [5.16, 0.23, 0.52], [7.45, 1.02, 2.57], [4.69, 0.92, 7.54], [1.34, 4.68, 6.42], [6.77, 3.28, 4.69], [4.96, 4.17, 2.7], [2.24, 1.72, 5.61], [9.1, 5.4, 5.8], [3.64, 4.19, 4.74], [4.44, 5.81, 9.75], [0.21, 1.53, 3.5], [4.41, 6.69, 3.77], [5.18, 8.68, 5.93], [3.77, 8.17, 1.26], [1.79, 9.98, 10.05], [7.26, 5.99, 3.63], [3.44, 6.41, 6.76], [8.12, 8.12, 5.22]]}}, "density": {"method": "It's an input.", "g_per_cm3": 2.57}, "pressure": {"method": "The static pressure at that density, in r²SCAN+rVV10 by our DFT code.", "known_error": "It was within 1.5 GPa of VASP's in 19 films. It depends on the quench, and isn't a prediction of a deposited film's stress.", "gpa": 0.5}, "thermal_conductivity": {"method": "Calculated by the harmonic theory of Allen and Feldman, in r²SCAN+rVV10 without spin, by our plane-wave PAW DFT code. That relaxed the cell's atoms again at its volume, to 0.003 eV/Å, and found its force constants by perturbation theory, at 500 eV and the k-point (¼, ¼, ¼). They were interpolated to 4×4×4 wavevectors. The long-ranged forces of the Born charges are left out in this cell, where the filled and empty levels at that k-point, which may be a defect's, lie within 0.5 eV, and the levels there are smeared by 0.05 eV. A mode's diffusivity sums its couplings to the others by the heat flux, and we gave that sum's delta function a Gaussian's standard deviation of 2 meV, which is four spacings of the lower half of the modes. The modes have Bose–Einstein statistics, and the structure is frozen at every temperature. Anharmonicity, the long free paths of sound waves, any electrons' heat and a film's interfaces are left out.", "known_error": "It failed its check, and can read far too low. For 17 films of silicon nitride, silicon and carbon at room temperature, it gave a median 0.7 of the measured value, and 0.4 to 1.0 for eight in ten. It told them apart no better than one constant does. Hydrogenated silicon came out at a third of the measured value, and a bulk diamond-like carbon at under a tenth. Three carbon films read 0.8 to 1.5 at room temperature, and 0.4 to 0.9 at 100 K.", "cautions": ["Some of these results are doubtful; see the notes after them."], "at_300_k_w_per_m_k": 1.13, "along_x_y_and_z_at_300_k_w_per_m_k": [1.19, 1.26, 0.959], "by_temperature_w_per_m_k": {"100 K": 0.435, "150 K": 0.694, "200 K": 0.889, "250 K": 1.03, "300 K": 1.13, "400 K": 1.27, "500 K": 1.35, "600 K": 1.39}, "notes_on_the_results": {"cautions": ["In this cell, halving or doubling the Gaussian changes the value at 100 K by 14%."]}}, "run_times": ["r²SCAN+rVV10 relaxation, perturbation theory and Allen–Feldman sums in our DFT code (116 atoms): 595 s on 16 vCPUs (AMD EPYC)."]}